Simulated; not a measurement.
{"subject": "A step of wet etching: the W–O bond of WO₂(OH)–OWO₂OH, attacked in water by OH⁻, with 6 further water molecules", "context": "The cluster is a free molecule that stands for one site of WO₃, as on the metal in an oxidising bath, with no lattice to hold it. A metal starts with at most four neighbours here, fewer than it has in many solids, and so may react far more easily than its film. Its levels include its uptake of water, which is taken to be fast, so they aren't like for like with a nonmetal's. It can take up only the case's own few waters, which it shares with any second metal, so it may still have too few. The etchant is met in TMAH, KOH and ammonia baths. Clusters and etchants are crossed systematically, so this needn't be a workable etch, and one step's rate isn't a film's etch rate.", "cluster_smiles": "[O]=[W](=[O])([OH])[O:2][W:1](=[O])(=[O])[OH]", "etchant_smiles": "[OH-:3]", "numbered_atoms": "1 is the centre, 2 leaves it, and 3 or an atom like it attacks. Protons on N, O, S and halogens are free to move, so the names are of the starting forms.", "total_charge": -1, "method": {"search": "A learned potential (OrbMol-v2), with a correction for the solvent that we fitted to DFT, searched at random for the complexes, intermediates and saddles, with protons passing directly or by way of the other molecules. It kept only paths on which the named etchant breaks the named bond, though a water may bind the centre too, and which leave the cluster's other bonds whole. So an attack by another of the molecules, on another bond or on a capping group may be faster. It also left out structures with a further bridge to a metal, which can be much lower. Most of that search ran on a quicker network that we taught to copy the potential, which then refined the lowest. A second search tried more of the waters on each metal, and other ways of sharing them and their protons, at the minima and saddles of the likelier paths, and a third did so again at those that then seemed to decide the barrier. DFT converged those that seemed clearly lower, and ωB97M-V chose among them. B3LYP-D4 binds each of a metal's ligands about 10 kJ/mol more weakly than ωB97M-V. That, and its liking for H₃O⁺, were then allowed for in choosing those forms, the paths and the side wells. All structures are closed shells, so no path by way of radicals, or of the solid's own electrons and holes, was searched.", "structures_and_vibrations": "B3LYP-D4 in PySCF, in a C-PCM continuum of water with SMD's radii (but at least 2 Å for metals), then converged the lowest candidates, followed each saddle downhill to both its ends by relaxations in short steps, and gave the vibrations, by differences of its forces. Its basis is def2-SVP on H to F, and def2-TZVP on heavier atoms without the main groups' f functions, with diffuse functions on N, chalcogens and halogens. Every structure, vibration and energy here is from DFT or beyond. ", "energies": "Final energies are single points by PySCF, in the def2-TZVPD basis with density fitting, in SMD's continuum of water at 25 °C, with SMD18's radii for Br and I and at least 2 Å for each metal. Elements past Kr have def2's scalar-relativistic core potentials, and there is no other relativity, no spin–orbit coupling and no counterpoise correction. The second continuum is C-PCM, with 1.2 times the van der Waals radii (1.32 Å for H, and at least 2.4 Å for metals) and no surface tensions. The values in a vacuum are on the same structures. There most ions with two or more negative charges don't bind their last electrons, which only the basis holds in. CCSD(T) is a composite estimate of its basis limit in a vacuum, with ωB97M-V's solvation energy added: Hartree–Fock in quadruple zeta, MP2's correlation extrapolated from triple and quadruple zeta (both by PySCF), and Psi4's DLPNO-CCSD(T) less its local MP2 in triple zeta, with its normal cut-offs, but for a tight one on pairs and looser ones on triples. The bases are jun-cc-pV(n+d)Z for H, B to F and Al to Cl, cc-pwCVnZ for the d block, and aug-cc-pwCVnZ less its highest diffuse shell for the heavier p block, with core potentials from Cu on. The d block's outer cores and the heavier p block's d shells are correlated, and other cores are frozen. On 14 small reactions of ours, the local approximation was 0.014 eV (0.6% of their mean size) from canonical CCSD(T) on average, and at most 0.04 eV (3%), and bound every complex a little too weakly.", "charges_and_bond_orders": "Charges, Wiberg's bond orders (both in intrinsic atomic orbitals) and frontier levels are ωB97M-V's in SMD. Atoms are numbered by their lines in that point's own structure, and angles are in degrees.", "free_energies": "A free energy adds to each method's energy the zero-point and thermal terms of a rigid rotor and harmonic oscillator, with Grimme's free-rotor entropy for soft modes, at 1 mol/L. Each state is the lowest arrangement that was found for it, with no symmetry number or entropy of conformers, so values are for one bond. Changes of conformer and of hydrogen bonds, the moves of protons away from an intermediate's centre or within the reactants' and products' complexes, and a metal's uptake of water are all taken to be fast.", "barriers_and_rates": "The barrier is the largest rise in free energy along the path, from the separate reactants, their complex, or any intermediate that is reached before that rise's top. B3LYP-D4, with estimated thermal terms, judges which minima off the path are so reached. But where such a minimum seemed deep enough to raise the barrier, and its way in lay within about 30 kJ/mol of that top, ωB97M-V at 25 °C settles it for all methods. Every method's barrier is along the path that is lowest by ωB97M-V, which needn't be its own lowest. Rates are Eyring's, with no tunnelling or recrossing. The continuum is that of pure water at 25 °C at every temperature, which is a rough stand-in for a hot or concentrated bath, and its own entropy is counted in the energy. Bringing molecules together costs a gas's entropy here, so a barrier from the separate reactants probably grows too fast with temperature, by roughly 15 kJ/mol in 100 K, and these rates give no reliable activation energy."}, "known_errors": "These calculations missed their check against measurements, in every method. On 31 measured rates of molecules in water, ωB97M-V's barriers are 13 kJ/mol (17%) off on average, which is over a hundredfold in rate. It orders 49 of 53 clearly different pairs of molecules' rates rightly, but its differences are about as far off as the measured ones are large. Against 19 etch rates of Si, Ge and their compounds, each taken as one site's barrier, it's 27 kJ/mol (30%) off, and orders only 16 of 21 clear pairs rightly, so it doesn't predict selectivities. Its 22 activation energies are 30 kJ/mol (51%) too low on average. No molecule tested an oxidation, fluoride's attack on Si, or any bond of Si or Ge but Si–O, and nothing tested HfO₂, ZrO₂, a low-k film or any III–V compound but AlN. For metals, ωB97M-V's barriers are 15 kJ/mol (29%) too low on average for eight exchanges on dissolved Al and Ga. Against nine etch rates of metals' oxides they are 44 (54%) too low, and order only 8 of 14 clear pairs rightly. Water's own path also runs in such a bath, so a barrier above water's doesn't mean that this etchant slows the step. In our own tests, three new searches in place of the one, with an earlier and less thorough way of following them up, moved 102 barriers by 4 kJ/mol (6%) on average, 13 of them by over 10, and by at most 26. Converging and vibrating the structures again in a triple-zeta basis on every atom moved 21 smaller cases' barriers by 1.2 kJ/mol (1.4%) on average, and by at most 4. The forces leave out the grid's response. Adding it, on a finer grid, moved 34 structures' free energies by 0.3 kJ/mol on average (0.4% of a typical barrier), and by at most 3.", "separate_reactants": {"about": "The zero of every level is the cluster alone at 1 mol/L, and the etchant together with its waters at 1 mol/L, each in the continuum. Its metal has taken up no more water there, so the other levels include any that it then binds. The etchant's waters are arranged as in a further search, for forms with fewer hydrogen bonds, whose softer vibrations lower the free energy. ", "cluster": {"centre": "W6", "centre's_charge": 2.16, "centre's_neighbours": [{"atoms": "W6–O5", "group": "O(W), which leaves", "length_ang": 1.892, "bond_order": 0.8, "charge": -0.81, "hydrogen_bonds_accepted": 0}, {"atoms": "W6–O7", "group": "OH", "length_ang": 1.877, "bond_order": 0.91, "charge": -0.78, "hydrogen_bonds_accepted": 0, "angle_from_the_leaving_atom": 113}, {"atoms": "W6–O8", "group": "O", "length_ang": 1.726, "bond_order": 1.68, "charge": -0.71, "hydrogen_bonds_accepted": 0, "angle_from_the_leaving_atom": 110}, {"atoms": "W6–O9", "group": "O", "length_ang": 1.725, "bond_order": 1.69, "charge": -0.71, "hydrogen_bonds_accepted": 0, "angle_from_the_leaving_atom": 109}], "highest_filled_eV": -11.31, "lowest_empty_eV": 0.129, "imaginary_modes_counted_as_real_per_cm": ["20i"]}, "etchant_with_its_waters": {"molecules": "OH⁻ + 6 H₂O", "highest_filled_eV": -10.06}}, "mechanism": "hydrolysis, in which the metal's uptake of water isn't counted as a step of its own", "lowest_path_found": [{"point": "the reactants' complex", "molecules": "W₂H₅O₉⁻ + 5 H₂O", "free_energy_at_25_C_kJ_per_mol": {"ωB97M-V": -120.0, "PBE0-D3(BJ)": -118.7, "r²SCAN-D4": -126.9, "LC-ωPBE-D3(BJ)": -119.7, "ωB97M-V in C-PCM": -167.6}, "energy_without_thermal_terms_by_ωB97M-V_kJ_per_mol": -224.0, "centre": "W6", "centre's_charge": 2.06, "centre's_neighbours": [{"atoms": "W6–O5", "group": "O(W), which leaves", "length_ang": 1.951, "bond_order": 0.66, "charge": -0.84, "hydrogen_bonds_accepted": 0}, {"atoms": "W6–O7", "group": "OH", "length_ang": 1.941, "bond_order": 0.77, "charge": -0.84, "hydrogen_bonds_accepted": 0, "angle_from_the_leaving_atom": 153}, {"atoms": "W6–O8", "group": "O", "length_ang": 1.747, "bond_order": 1.58, "charge": -0.72, "hydrogen_bonds_accepted": 1, "angle_from_the_leaving_atom": 98}, {"atoms": "W6–O9", "group": "OH₂", "length_ang": 2.297, "bond_order": 0.24, "charge": -0.76, "hydrogen_bonds_accepted": 0, "angle_from_the_leaving_atom": 82}, {"atoms": "W6–O12", "group": "O", "length_ang": 1.737, "bond_order": 1.68, "charge": -0.71, "hydrogen_bonds_accepted": 0, "angle_from_the_leaving_atom": 99}, {"atoms": "W6–O14", "group": "OH₂", "length_ang": 2.275, "bond_order": 0.25, "charge": -0.75, "hydrogen_bonds_accepted": 0, "angle_from_the_leaving_atom": 79}]}, {"point": "saddle 1", "what": "Between the two ends of its descents, W6–O5 breaks.", "unstable_mode_per_cm": "32i", "that_mode_mostly_changes": ["O5–W6"], "free_energy_at_25_C_kJ_per_mol": {"ωB97M-V": -83.4, "PBE0-D3(BJ)": -74.4, "r²SCAN-D4": -88.9, "LC-ωPBE-D3(BJ)": -80.7, "ωB97M-V in C-PCM": -132.0}, "energy_without_thermal_terms_by_ωB97M-V_kJ_per_mol": -183.5, "centre": "W6", "centre's_charge": 2.06, "centre's_neighbours": [{"atoms": "W6–O5", "group": "O(W), which leaves", "length_ang": 2.76, "bond_order": 0.08, "charge": -0.73, "hydrogen_bonds_accepted": 0}, {"atoms": "W6–O7", "group": "O", "length_ang": 1.748, "bond_order": 1.57, "charge": -0.79, "hydrogen_bonds_accepted": 0, "angle_from_the_leaving_atom": 170}, {"atoms": "W6–O8", "group": "O", "length_ang": 1.789, "bond_order": 1.29, "charge": -0.84, "hydrogen_bonds_accepted": 2, "angle_from_the_leaving_atom": 80}, {"atoms": "W6–O9", "group": "O", "length_ang": 1.766, "bond_order": 1.43, "charge": -0.83, "hydrogen_bonds_accepted": 1, "angle_from_the_leaving_atom": 78}, {"atoms": "W6–O11", "group": "OH", "length_ang": 1.922, "bond_order": 0.78, "charge": -0.85, "hydrogen_bonds_accepted": 0, "angle_from_the_leaving_atom": 68}]}, {"point": "the products' complex", "molecules": "WH₆O₆ + WHO₄⁻ + 4 H₂O", "free_energy_at_25_C_kJ_per_mol": {"ωB97M-V": -96.5, "PBE0-D3(BJ)": -94.4, "r²SCAN-D4": -105.7, "LC-ωPBE-D3(BJ)": -94.3, "ωB97M-V in C-PCM": -138.6}, "energy_without_thermal_terms_by_ωB97M-V_kJ_per_mol": -196.3, "centre": "W6", "centre's_charge": 2.06, "centre's_neighbours": [{"atoms": "W6–O5", "group": "O(W), which leaves", "length_ang": 4.315, "bond_order": 0, "charge": -0.84, "hydrogen_bonds_accepted": 2}, {"atoms": "W6–O7", "group": "OH", "length_ang": 1.954, "bond_order": 0.74, "charge": -0.86, "hydrogen_bonds_accepted": 0}, {"atoms": "W6–O8", "group": "O", "length_ang": 1.74, "bond_order": 1.65, "charge": -0.73, "hydrogen_bonds_accepted": 0}, {"atoms": "W6–O9", "group": "O", "length_ang": 1.756, "bond_order": 1.51, "charge": -0.76, "hydrogen_bonds_accepted": 1}, {"atoms": "W6–O10", "group": "OH₂", "length_ang": 2.375, "bond_order": 0.21, "charge": -0.74, "hydrogen_bonds_accepted": 0}, {"atoms": "W6–O11", "group": "OH", "length_ang": 1.908, "bond_order": 0.83, "charge": -0.83, "hydrogen_bonds_accepted": 0}, {"atoms": "W6–O15", "group": "OH₂", "length_ang": 2.28, "bond_order": 0.25, "charge": -0.76, "hydrogen_bonds_accepted": 0}]}], "barrier": {"at_25_C_kJ_per_mol": {"ωB97M-V": 36.6, "PBE0-D3(BJ)": 44.3, "r²SCAN-D4": 38.0, "LC-ωPBE-D3(BJ)": 39.0, "ωB97M-V in C-PCM": 35.6}, "range_over_the_methods_kJ_per_mol": 8.7, "that_range_as_percent_of_ωB97M-V's_barrier": 24, "by_ωB97M-V_it_runs": "from the reactants' complex to saddle 1", "its_parts_by_ωB97M-V_kJ_per_mol": {"energy_in_a_vacuum": 64.5, "the_continuum": -24.0, "zero_point_energy": -4.2, "thermal_enthalpy": -0.8, "minus_T_times_entropy": 1.2}, "the_same_rise_by_the_structures'_B3LYP-D4_kJ_per_mol": 49.0}, "rates": [{"celsius": 25, "barrier_by_ωB97M-V_kJ_per_mol": 36.6, "log10_of_the_rate_per_second_with_1_mol_per_L_of_etchant": {"ωB97M-V": 6.4, "PBE0-D3(BJ)": 5.0, "r²SCAN-D4": 6.1, "LC-ωPBE-D3(BJ)": 6.0, "ωB97M-V in C-PCM": 6.5}}, {"celsius": 80, "barrier_by_ωB97M-V_kJ_per_mol": 37.0, "log10_of_the_rate_per_second_with_1_mol_per_L_of_etchant": {"ωB97M-V": 7.4, "PBE0-D3(BJ)": 6.2, "r²SCAN-D4": 7.2, "LC-ωPBE-D3(BJ)": 7.0, "ωB97M-V in C-PCM": 7.5}}], "net_reaction": {"about": "That bond's reaction with the neutral reagent, between separate molecules in the continuum with no explicit water, each at 1 mol/L but for water, which is pure. Against eight measured equilibria, ωB97M-V's net reactions are 28 kJ/mol (109%) too favourable for the four in which HF replaces a borate's OH, and 6 (47%) off on average for the rest.", "smiles": "O + [O]=[W](=[O])([OH])[O][W](=[O])(=[O])[OH] >> [O]=[W](=[O])([OH])[OH] + [O]=[W](=[O])([OH])[OH]", "free_energy_at_25_C_kJ_per_mol": {"ωB97M-V": 1.2, "PBE0-D3(BJ)": 3.6, "r²SCAN-D4": 1.2, "LC-ωPBE-D3(BJ)": 4.3, "CCSD(T)": 12.2, "ωB97M-V in C-PCM": -3.8}, "energy_without_thermal_terms_by_ωB97M-V_kJ_per_mol": 19.2}, "starts_in_the_search": 10105, "series": ["MO₂(OH)–OMO₂OH, in which what changes is the element M", "WO₂(OH)–OWO₂OH with each etchant"], "structures_ang": {"the separate cluster": ["O -0.228 2.588 -0.839", "W -0.956 1.049 -1.123", "O -0.570 0.574 -2.736", "O -2.811 1.260 -0.918", "O -0.239 -0.227 0.076", "W 1.154 -0.671 1.278", "O 2.332 -1.953 0.576", "O 2.083 0.738 1.639", "O 0.449 -1.233 2.748", "H -3.438 0.774 -1.482", "H 2.223 -2.899 0.780"], "the reactants' complex": ["O -1.419 2.821 -1.146", "W -1.536 1.379 -0.129", "O -0.728 1.688 1.423", "O -3.239 1.024 0.180", "O -0.743 -0.080 -0.980", "W 0.394 -1.605 -1.417", "O 1.182 -3.341 -1.056", "O 1.817 -0.704 -1.881", "O 1.074 -1.319 0.758", "O 2.771 1.835 -1.284", "O 0.972 3.763 -2.096", "O -0.327 -2.050 -2.933", "O 2.036 1.124 1.251", "O -1.292 -2.625 -0.281", "O -0.755 -0.750 2.758", "O -3.006 -1.531 1.392", "H 2.452 0.971 -1.621", "H 1.533 -0.439 0.903", "H 2.128 2.505 -1.619", "H -1.959 -2.175 0.326", "H 0.091 3.446 -1.778", "H 0.882 3.827 -3.059", "H -3.270 -0.673 0.995", "H 2.330 1.470 0.370", "H 1.125 1.469 1.361", "H -1.050 -3.466 0.137", "H 1.714 -3.393 -0.246", "H -0.501 -0.755 3.693", "H -0.733 0.192 2.469", "H 0.378 -1.326 1.458", "H -2.321 -1.281 2.054"], "saddle 1": ["O 2.818 -1.830 0.733", "W 1.395 -0.971 0.230", "O 0.051 -2.259 0.889", "O 2.156 0.087 -1.170", "O 1.149 0.258 1.452", "W -0.304 2.556 1.921", "O -0.965 4.121 2.336", "O -0.688 2.291 0.195", "O -1.146 1.373 2.926", "O -0.143 -0.878 -3.375", "O 1.562 2.796 2.314", "O -1.908 -1.242 2.518", "O -2.973 -1.070 0.012", "O 1.221 -2.377 -1.612", "O 1.152 2.493 -1.815", "O -0.558 -0.173 -0.753", "H 1.775 0.971 -1.430", "H 0.709 -3.187 -1.459", "H -0.391 -0.408 -2.546", "H 0.420 -0.257 -3.861", "H 2.067 1.972 2.182", "H -1.625 -0.313 2.690", "H 0.325 -3.188 0.924", "H -2.736 -1.156 0.972", "H -3.214 -1.966 -0.269", "H 0.782 -1.916 -2.380", "H -1.142 -1.653 2.055", "H 1.801 3.191 -1.641", "H 0.488 2.570 -1.088", "H -0.660 0.775 -0.451", "H -1.419 -0.609 -0.501"], "the products' complex": ["O 1.732 -4.231 -0.668", "W 0.976 -2.649 -0.718", "O -0.750 -2.803 -0.328", "O 1.220 -1.931 -2.441", "O 1.733 -1.601 0.507", "W 0.760 2.555 -0.122", "O -0.675 3.648 0.628", "O 1.955 3.819 -0.068", "O 0.249 2.505 -1.802", "O 1.051 2.183 2.206", "O 1.936 1.053 -0.096", "O 0.246 -0.461 2.499", "O -0.068 0.241 -3.232", "O -2.011 -0.518 -1.402", "O -0.820 1.001 0.413", "O -1.858 -2.203 2.144", "H 0.767 -1.084 -2.735", "H -1.456 -0.328 -2.190", "H 0.796 1.271 2.483", "H -0.531 -1.064 2.581", "H 1.750 0.110 0.126", "H -1.483 3.157 0.842", "H 0.858 -0.944 1.896", "H 0.099 1.103 -2.771", "H -0.089 0.433 -4.181", "H -1.683 -1.385 -1.076", "H 0.490 2.779 2.729", "H -0.544 0.391 1.138", "H -1.259 0.447 -0.298", "H -1.501 -2.479 1.267", "H -1.890 -3.016 2.670"]}, "run_times": ["search by a learned potential (OrbMol-v2) plus a model of solvation (31 atoms): 780 s on 32 vCPUs (AMD EPYC).", "convergence of saddles, with the descents to their ends, by B3LYP-D4 in C-PCM water, in PySCF, 2 runs (31 atoms): 764 to 1,835 s each on 16 vCPUs (AMD EPYC).", "relaxation of the lowest candidates by B3LYP-D4 in C-PCM water, in PySCF, 4 runs (31 atoms): 445 to 1,193 s each on 16 vCPUs (AMD EPYC).", "search by a learned potential (OrbMol-v2) plus a model of solvation, 5 runs (11 to 31 atoms): 97 to 909 s each on 16 vCPUs (AMD EPYC, Intel Xeon).", "vibrations by B3LYP-D4 in C-PCM water, in PySCF, 3 runs (31 atoms): 1,622 to 2,185 s each on 32 vCPUs (AMD EPYC, Intel Xeon).", "def2-TZVPD single points in PySCF, in four functionals in SMD water, and in ωB97M-V also in C-PCM and a vacuum, 6 runs (31 atoms): 1,291 to 2,021 s each on 8 vCPUs (AMD EPYC, Intel Xeon).", "relaxation of the lowest candidates by B3LYP-D4 in C-PCM water, in PySCF (11 atoms): 675 s on 8 vCPUs (Intel Xeon).", "vibrations by B3LYP-D4 in C-PCM water, in PySCF, 2 runs (11 to 20 atoms): 156 to 323 s each on 16 vCPUs (AMD EPYC).", "relaxation of the lowest candidates by B3LYP-D4 in C-PCM water, in PySCF, 3 runs (3 to 20 atoms): 17 to 267 s each on 4 vCPUs (AMD EPYC).", "search by a learned potential (OrbMol-v2) plus a model of solvation, 2 runs (3 to 7 atoms): 10 to 144 s each on 4 vCPUs (AMD EPYC).", "vibrations by B3LYP-D4 in C-PCM water, in PySCF, 2 runs (3 to 7 atoms): 7 to 67 s each on 4 vCPUs (AMD EPYC).", "def2-TZVPD single points in PySCF, in four functionals in SMD water, and in ωB97M-V also in C-PCM and a vacuum, 4 runs (3 to 20 atoms): 18 to 511 s each on 4 vCPUs (AMD EPYC)."]}